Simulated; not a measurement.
{"formula": "PuSbO4(OH)2", "space_group": "P-1", "property": "band gap", "method": {"name": "HSE06, without phonons or spin–orbit coupling", "program": "dft", "known_error": "We have no test on such magnets, and in our tests on four magnetic dioxides of actinides HSE06 missed the measured gap by 0.3 eV on average."}, "notes": ["The least direct gap is taken within one spin.", "Spin–orbit coupling, which is left out, splits a partly filled f shell, and may change this gap markedly.", "Coordinates of k are in the reciprocal axes of the conventional cell.", "The remaining notes are on the crystal's structure and ground state.", "A partly filled 5f shell has several states in r²SCAN, and a calculation can end in one that is up to 0.1 eV per atom above the lowest, with another gap and another ranking of the magnetic orders.", "r²SCAN puts the filled 5f levels of plutonium too high and the empty ones too low, so the real gap may be much wider than r²SCAN's, as it was by 1.5 to 2 eV in our tests of three dioxides.", "r²SCAN can choose the wrong magnetic order, or give one to a crystal that really has none."], "caution": "The crystal's structure or ground state is in some doubt; see the notes after the results.", "structure": {"cell": {"a": 4.934, "b": 5.047, "c": 5.655, "alpha": 63.77, "beta": 89.66, "gamma": 64.3}, "sites": [["Pu", "1a", 0, 0, 0], ["Sb", "1f", 0.5, 0, 0.5], ["O", "2i", 0.125, 0.1351, 0.2608], ["O", "2i", 0.2585, 0.1525, 0.738], ["O", "2i", 0.4401, 0.4699, 0.2656], ["H", "2i", 0.3725, 0.5136, 0.7132]], "relaxed_in": "r²SCAN", "starting_structure": "a calculated one from the Alexandria database"}, "values": {"band_gap_eV": 2.46, "gap_type": "indirect", "valence_top_at": "zone-boundary point k = (0.5, 0, 0)", "conduction_bottom_at": "zone-boundary point k = (0, 0, 0.5)", "least_direct_gap_eV": 2.66, "least_direct_gap_at": "zone-boundary point k = (0, 0, 0.5)", "band_gap_with_spin_orbit_eV": null}, "ground_state": {"method": "r²SCAN", "program": "dft", "energy_above_hull_meV_per_atom": 50, "band_gap_eV": 0.94, "band_gap_with_spin_orbit_eV": 0.88, "magnetic_order": "ferromagnetic"}, "notes_on_the_results": {"notes": ["Both edges belong to the majority spin.", "HSE06 with spin–orbit coupling isn't set up here for magnets. The change that the coupling makes in r²SCAN would leave a gap of 2.40 eV, but what it does to this partly filled shell there needn't hold in HSE06.", "The remaining notes are on the crystal's structure and ground state.", "The ground state's moments on plutonium are the spins alone, without the orbital moments that spin–orbit coupling brings. The real moments on plutonium, and their order, may be quite different, or they may vanish."]}, "run_times": {"this_property": ["HSE06 single point with band energies, 2 runs (10 atoms, 80 k-points, bands at 5 k-points, spin-polarised): 2.6 to 3.4 min each on 16 vCPUs (Intel Xeon).", "PBEsol+U single point, 2 runs (10 atoms, 3×3×3 k-mesh, spin-polarised): 7 to 11 s each on 4 vCPUs (Intel Xeon).", "PBEsol+U search for the lowest filling of the orbitals (10 atoms, 3×3×3 k-mesh, spin-polarised, light settings): 23 s on 4 vCPUs (Intel Xeon).", "Together these used 99 vCPU-minutes."]}}